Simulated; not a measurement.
{"formula": "C14H12N6O6Zn", "space_group": "P2_1/c", "property": "effective masses", "method": {"name": "r²SCAN+rVV10 without spin–orbit coupling or phonons, as the bare bands' conductivity masses, averaged over each edge's carriers at 300 K", "program": "The DFT code and BoltzTraP2 26.3.1"}, "notes": ["A carrier's mass is the harmonic mean over directions.", "The distance to the next band is the least at one k-point, among the states within 0.1 eV of the edge.", "Values are capped at 50 mₑ. A heavier mass is only rough, and the interpolation's noise can make it far too light.", "Coordinates of k are in the reciprocal axes of the conventional cell.", "The remaining notes are on the crystal's structure and ground state.", "In a crystal of molecules, the gap in r²SCAN+rVV10 was typically 35 to 45% narrower than by G₀W₀ in our tests."], "structure": {"cell": {"a": 12.736, "b": 5.283, "c": 10.57, "beta": 99.91}, "sites": [["Zn", "2a", 0, 0, 0], ["C", "4e", 0.1856, 0.2447, 0.9446], ["C", "4e", 0.1915, 0.7046, 0.157], ["C", "4e", 0.2259, 0.0465, 0.036], ["C", "4e", 0.3001, 0.6635, 0.2004], ["C", "4e", 0.3354, 0.0223, 0.0777], ["C", "4e", 0.3731, 0.6753, 0.6608], ["C", "4e", 0.4061, 0.2102, 0.0369], ["O", "4e", -0.0066, 0.2404, 0.654], ["O", "4e", 0.0828, 0.2352, 0.4062], ["O", "4e", 0.4972, 0.7251, 0.4183], ["N", "4e", 0.155, 0.6093, 0.5769], ["N", "4e", 0.251, 0.1001, 0.4007], ["N", "4e", 0.3574, 0.1252, 0.447], ["H", "4e", 0.0313, 0.2385, 0.7431], ["H", "4e", 0.0398, 0.574, 0.8663], ["H", "4e", 0.1322, 0.5837, 0.1881], ["H", "4e", 0.3257, 0.509, 0.2658], ["H", "4e", 0.4041, -0.0205, 0.4233], ["H", "4e", 0.4578, 0.6974, 0.6938]], "relaxed_in": "r²SCAN+rVV10", "starting_structure": "a measured one from the Crystallography Open Database"}, "values": {"electron_mass_mₑ": 4.1, "electron_masses_by_direction_mₑ": {"along b": 1.7, "at 8° from [101]": 9.6, "at 19° from [10−1]": 26}, "electron_density_of_states_mass_mₑ": 7.9, "effective_density_of_conduction_states_at_300_K_per_cm3": 5.6e+20, "conduction_bottom_at": "zone-boundary point k = (0.5, 0.5, −0.5)", "distance_to_the_next_conduction_band_eV": 0.0, "hole_mass_mₑ": 7.0, "hole_masses_by_direction_mₑ": {"along a": 3.1, "along b": 9.8, "normal to the ab plane": "over 50"}, "hole_density_of_states_mass_mₑ": 10, "effective_density_of_valence_states_at_300_K_per_cm3": 8.2e+20, "valence_top_at": "zone-boundary point k = (0, 0.5, 0.5)", "distance_to_the_next_valence_band_eV": 0.0}, "ground_state": {"method": "r²SCAN+rVV10", "program": "dft", "energy_above_hull_meV_per_atom": 199, "magnetic_order": "none"}, "notes_on_the_results": {"notes": ["Two bands meet at the conduction bottom, to within 5 meV.", "Holes, whose edge lies at the zone-boundary point k = (0, 0.5, 0.5): 3.11 mₑ along a, 9.79 along b and 160 normal to the ab plane, with a harmonic mean of 6.97. Their density-of-states mass, with all bands and valleys, is 10.3 mₑ. Two bands meet at the edge, to within 5 meV."], "on_the_method": {"known_error": "We have no test on crystals of molecules or on bands as narrow as its electrons' and holes', whose masses depend strongly on the functional, and whose real carriers often hop as small polarons."}}, "run_times": {"this_property": ["r²SCAN+rVV10 single point with band energies, 5 runs (78 atoms, 16 k-points): from 20 s (bands at 28 k-points) to 2.9 min (bands at 320 k-points) on 16 vCPUs, summing to 7.9 min.", "BoltzTraP2, band interpolation and Boltzmann transport (78 atoms, 9 bands, 437 irreducible k-points): 3 s on 4 vCPUs (Intel Xeon).", "Together these used 2.1 vCPU-hours."]}}